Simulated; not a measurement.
{"formula": "CaAu4Zn2", "space_group": "I4/mmm", "property": "orbital make-up of the electronic states", "method": {"name": "r²SCAN, with Löwdin's projections of the states", "program": "our DFT code", "known_error": "In our tests on 61 crystals, our DFT code and VASP agreed within 0.05 eV on a centre and 1 point on a share nine times in ten, but another choice of orbitals often changes a share by 10 to 60% of itself, and typically moves a centre by 0.1 eV, or by 0.3 for an early metal's d and 0.7 for a metal's p."}, "notes": ["Our DFT code projects the states on free atoms' orbitals, made orthogonal by Löwdin's method, and our own script averages over energy, so counts and shares are approximate.", "A shell's centre is the mean energy of the middle 80% of its filled states, over all its element's atoms, and its marks are the means around their 10% and 90% points. Its count includes its share of the bonds, so a formally empty shell has one too.", "In our tests against measurement (in arXiv:1505.05245 and arXiv:2007.11150), r²SCAN put the d states of Zn and Cd 1.6 to 3.2 eV too high.", "Energies are from the Fermi level, and states are counted down to −12 eV, or −17 for Zn 3d. A shell may have gaps between its marks, so its centre is a mean and needn't be a level. Weight in a distant band can pull a mark far out, and the centre too.", "Densities of states are of both spins, and are converged to about 5%, except beside narrow peaks and in dips. Those at the Fermi level are averaged over about 0.1 eV, so beside a steep edge they take in its tail.", "The empty d shell of Ca is projected on for the shares, and not for the counts.", "The d shell of Ca is wide enough to take in part of the neighbours' states, so its weight at the Fermi level can be too high.", "These states are calculated without spin–orbit coupling, which would split Au 5d."], "caution": "Some of these results are doubtful; see the notes after them.", "structure": {"cell": {"a": 6.94, "c": 5.306}, "sites": [["Ca", "2a", 0, 0, 0], ["Au", "8h", 0.2994, 0.2994, 0], ["Zn", "4d", 0, 0.5, 0.25]], "relaxed_in": "r²SCAN", "starting_structure": "a calculated one, made by putting other elements into a structure from the Materials Project or the Crystallography Open Database and relaxing it with the learned potential PET-OMat"}, "values": {"filled_shells": {"Au 5d": {"electrons_per_atom": 9.8, "centre_eV": -4.8, "lower_mark_eV": -6.3, "upper_mark_eV": -3.2}, "Zn 3d": {"electrons_per_atom": 10.0, "centre_eV": -7.68, "lower_mark_eV": -8.1, "upper_mark_eV": -6.9}}, "states_at_the_fermi_level_per_eV_per_atom": 0.29, "mean_states_per_eV_per_atom_in_ranges_from_the_fermi_level": {"−1.5 to 0 eV": 0.26, "−0.3 to 0 eV": 0.25, "0 to 0.3 eV": 0.32, "0 to 1.5 eV": 0.32}, "shares_at_the_fermi_level_percent": {"Ca 3d": 16, "Au 5d": 10, "Zn 3d": 1, "the rest": 73}, "states_at_the_fermi_level_per_eV_per_atom_of_its_element": {"Ca 3d": 0.33, "Au 5d": 0.053, "Zn 3d": 0.006}}, "ground_state": {"method": "r²SCAN", "program": "our DFT code", "energy_above_hull_meV_per_atom": 0, "magnetic_order": "none"}, "notes_on_the_results": {"notes": ["Within 1.5 eV of the Fermi level the density of states, per eV and atom and averaged over about 0.1 eV, is highest (0.35) at +1.10 eV. Within 1.5 eV of the Fermi level it is lowest (0.21) at −0.60 eV.", "The rest of the states lies in shells that aren't named, such as most elements' outer s, or in no orbital, as between the atoms. At the Fermi level it is so large that the named shells are a poor description. Most metals' empty p shells aren't projected on, so their neighbours' counts and shares take in part of that weight."]}, "run_times": {"this_property": ["Our DFT code, r²SCAN single point with density of states, 2 runs (7 atoms, 9×9×9 k-mesh, 16×16×16 k-mesh for the density of states): 13 to 18 s each on 16 vCPUs (AMD EPYC).", "Of these, the runs added for the analysis of the shells (methods run: r²SCAN) used 4.8 vCPU-minutes.", "Of these, the runs added for the analysis of the Fermi level (methods run: r²SCAN) used 3.5 vCPU-minutes.", "A calculation may also rest on runs that weren't added for it."]}}